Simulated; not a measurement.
{"formula": "La2O3", "space_group": "P-3m1", "property": "a dopant's or impurity's charge states, levels and formation energy", "of": {"defect": "Bi on La's site"}, "series": ["Guests on La's site in La2O3 (P-3m1)", "Bi on La's site in different crystals"], "results": {"r²SCAN": {"method": {"name": "r²SCAN supercell at one k-point, searched from several starting structures in PBEsol, corrected for its size, and set against HSE06's band edges, with the energies of the states that are stable or nearly so from a larger supercell of 120 atoms", "program": "VASP 6.6.1 for the supercells and the alignment of the band edges, and our DFT code for the host's permittivities, gap in HSE06 and competing phases, with our own scripts for the search, the relaxations and the size correction", "known_error": "As it's run here, against 16 measured levels of s and p elements on a site (12 in Si or Ge), this method was 0.09 eV off on average, or 7% of the gap (34% at worst), where guessing mid-gap is 31% off. That passed our mark. It gave no value for 2 more. The tests of the method as it's run here weren't blind: the calculation, and our rules for which values count, were refined after results on those cases had been seen, though nothing was fitted to them. Formation energies were checked only for 8 interstitial 3d metals in Si, and were 0.43 eV (16%) from measured ones on average, and mostly too low.", "formation_energies": "They are VASP's, all lowered by 0.05 eV, which is our DFT code's difference from it on single points at a charge of 0, each with its own elements. That is because VASP's PAW files here are lighter."}, "values": {"host_band_gap_in_HSE06_eV": 5.28, "stable_charges": [2, 0, -2, -4], "further_charges_may_be_stable": true, "transition_levels": [{"charges": "+2/0", "above_valence_band_eV": 1.29, "below_conduction_band_eV": 3.99}, {"charges": "0/-2", "above_valence_band_eV": 4.01, "below_conduction_band_eV": 1.28}, {"charges": "-2/-4", "above_valence_band_eV": 4.17, "below_conduction_band_eV": 1.11}], "formation_energy_with_fermi_level_at_valence_band_top_eV": {"+2": -2.31, "+1": -0.72, "0": 0.28, "-1": 4.61, "-2": 8.3, "-3": 12.54, "-4": 16.65}, "formation_energy_with_fermi_level_in_mid_gap_eV": 0.28, "growth_for_these_energies": {"favours_the_defect": "most", "chemical_potentials_from_elements_at_0_K_eV": {"Bi": -1.83, "La": -7.53}, "in_equilibrium_with": ["solid La₃Bi₅O₁₂ (structure by analogy)"]}, "capture_of_a_carrier": {"charge_before": -2, "captures": "hole", "zero_phonon_line_eV": 3.69, "relaxation_energy_eV": 1.08, "mean_phonon_energy_meV": null, "huang_rhys_factor": null, "classical_barrier_to_nonradiative_capture_eV": null, "emission_peak_if_radiative_eV": 2.61, "emission_width_at_300_K_eV": null}}, "bader_charges": {"method": "Bader's partition of r²SCAN's density in our DFT code, on VASP's structures and spins, in units of e. They are usually much smaller than formal charges.", "by_the_cell's_charge": {"+2": {"guest": 2.49, "atom_that_it_replaces": 2.09, "nearest_neighbours": [{"element": "O", "count": 6, "mean_charge": -1.28, "in_the_perfect_crystal": -1.4}]}, "0": {"guest": 1.84, "atom_that_it_replaces": 2.09, "nearest_neighbours": [{"element": "O", "count": 4, "mean_charge": -1.34, "in_the_perfect_crystal": -1.37}]}, "−2": {"guest": 0.7, "atom_that_it_replaces": 2.09, "nearest_neighbours": [{"element": "O", "count": 4, "mean_charge": -1.37, "in_the_perfect_crystal": -1.39}]}, "−4": {"guest": -0.32, "atom_that_it_replaces": 2.09, "nearest_neighbours": [{"element": "O", "count": 1, "mean_charge": -1.32, "in_the_perfect_crystal": -1.37}]}}}, "second_code": {"method": "Our DFT code repeated the stable states in r²SCAN as single points on VASP's structures and spins, with its own PAW files and its own energies of the elements. It then searched each for a lower electronic state, with the spin free and the atoms held. The structures, the band edges, any change in a larger supercell and any hydrogen-like estimate are taken from the first calculation, so those aren't checked.", "levels_above_valence_band": {"(+2/0)": {"VASP_eV": 1.29, "dft_eV": 1.34, "difference_as_percent_of_the_gap": 0.9}, "(0/−2)": {"VASP_eV": 4.01, "dft_eV": 4.01, "difference_as_percent_of_the_gap": 0.1}, "(−2/−4)": {"VASP_eV": 4.17, "dft_eV": 4.13, "difference_as_percent_of_the_gap": -0.7}}, "formation_energy_from_the_elements_in_mid_gap": {"VASP_eV": 6.03, "dft_eV": 5.98, "difference_as_percent": -0.8}, "search_by_charge": {"+2": "It found no state more than 0.05 eV lower.", "0": "It found no state more than 0.05 eV lower.", "−2": "It found no state more than 0.05 eV lower.", "−4": "It found no state more than 0.05 eV lower."}}, "g0w0": {"method": "Our DFT code ran G₀W₀ from r²SCAN, without spin–orbit coupling, on the host's own cell, with a k-mesh of 5×5×4, and on the defect's closed shells, with the supercell's 60 sites and one k-point. A closed shell's quasiparticle gives the level with the atoms held, and our own code corrects that for the cell's size, taking its charge as a point. VASP's energy of the relaxation that follows is added where an electron leaves, and subtracted where one arrives. A level that takes several electrons at once is the mean of its steps. These levels weren't converged in the cell's size or checked against measurements, and a d or f level can depend strongly on the functional from which G₀W₀ starts.", "host's_gap_eV": 5.56, "levels": {"(+2/0)": {"r²SCAN's_level_as_percent_of_HSE06's_gap": 24, "G₀W₀'s_level_above_its_valence_band_eV": 1.22, "as_percent_of_its_gap": 22, "steps": [{"from_charge": 2, "to_charge": 1, "G₀W₀'s_level_with_the_atoms_held_eV": 3.14, "r²SCAN's_relaxation_energy_eV": 1.4, "change_in_a_larger_supercell_eV": -0.09}, {"from_charge": 0, "to_charge": 1, "G₀W₀'s_level_with_the_atoms_held_eV": 0.27, "r²SCAN's_relaxation_energy_eV": 0.5, "change_in_a_larger_supercell_eV": 0.02}]}, "(0/−2)": {"r²SCAN's_level_as_percent_of_HSE06's_gap": 76, "G₀W₀'s_level_above_its_valence_band_eV": 4.19, "as_percent_of_its_gap": 75, "steps": [{"from_charge": 0, "to_charge": -1, "G₀W₀'s_level_with_the_atoms_held_eV": 5.66, "r²SCAN's_relaxation_energy_eV": 0.99, "change_in_a_larger_supercell_eV": 0.02}, {"from_charge": -2, "to_charge": -1, "G₀W₀'s_level_with_the_atoms_held_eV": 2.51, "r²SCAN's_relaxation_energy_eV": 1.08, "change_in_a_larger_supercell_eV": 0.09}]}, "(−2/−4)": {"r²SCAN's_level_as_percent_of_HSE06's_gap": 79, "G₀W₀'s_level_above_its_valence_band_eV": 4.3, "as_percent_of_its_gap": 77, "steps": [{"from_charge": -2, "to_charge": -3, "G₀W₀'s_level_with_the_atoms_held_eV": 5.39, "r²SCAN's_relaxation_energy_eV": 1.01, "change_in_a_larger_supercell_eV": 0.06}, {"from_charge": -4, "to_charge": -3, "G₀W₀'s_level_with_the_atoms_held_eV": 3.22, "r²SCAN's_relaxation_energy_eV": 0.89, "change_in_a_larger_supercell_eV": 0.05}]}}}}, "HSE06": {"method": {"name": "HSE06 supercell at one k-point, with the atoms relaxed from where r²SCAN left them after a search in PBEsol, and corrected for its size, with r²SCAN's changes of energy in a larger supercell of 120 atoms", "program": "Our DFT code, after the semilocal runs in VASP 6.6.1, with our own scripts for the search, the relaxations and the size correction", "known_error": "As it's run here, against 18 measured levels of s and p elements on a site (13 in Si or Ge), this method was 0.08 eV off on average, or 9% of the gap (36% at worst), and mostly too high, where guessing mid-gap is 32% off. That passed our mark. The tests of the method as it's run here weren't blind: the calculation, and our rules for which values count, were refined after results on those cases had been seen, though nothing was fitted to them."}, "values": {"host_band_gap_eV": 5.23, "stable_charges": [2, 0, -2, -4], "further_charges_may_be_stable": true, "transition_levels": [{"charges": "+2/0", "above_valence_band_eV": 1.35, "below_conduction_band_eV": 3.88}, {"charges": "0/-2", "above_valence_band_eV": 3.93, "below_conduction_band_eV": 1.3}, {"charges": "-2/-4", "above_valence_band_eV": 4.08, "below_conduction_band_eV": 1.15}]}}, "DD-RSH-CAM": {"method": {"name": "DD-RSH-CAM supercell at one k-point, with the atoms relaxed from where r²SCAN left them after a search in PBEsol, and corrected for its size, with r²SCAN's changes of energy in a larger supercell of 120 atoms", "program": "Our DFT code, after the semilocal runs in VASP 6.6.1, with our own scripts for the search, the relaxations and the size correction", "known_error": "As it's run here, against 16 measured levels of s and p elements on a site (13 in Si or Ge), this method was 0.10 eV off on average, or 10% of the gap (42% at worst), and mostly too high, where guessing mid-gap is 31% off. That passed our mark. It gave no value for 2 more. The tests of the method as it's run here weren't blind: the calculation, and our rules for which values count, were refined after results on those cases had been seen, though nothing was fitted to them."}, "values": {"host_band_gap_eV": 6.23, "stable_charges": [2, 0, -2, -4], "further_charges_may_be_stable": true, "transition_levels": [{"charges": "+2/0", "above_valence_band_eV": 2.14, "below_conduction_band_eV": 4.1}, {"charges": "0/-2", "above_valence_band_eV": 4.58, "below_conduction_band_eV": 1.65}, {"charges": "-2/-4", "above_valence_band_eV": 4.7, "below_conduction_band_eV": 1.54}]}}}, "agreement": "The functionals r²SCAN, HSE06 and DD-RSH-CAM agree that this defect can turn positive (a donor level) or negative (an acceptor level), and that it is stable at a charge of +2, 0, −2 and −4. A level counts here however deep it is, and needn't dope the crystal. Further charges may be stable in each. Of the levels that can be compared, (+2/0) differs most: r²SCAN, HSE06 and DD-RSH-CAM put it 24%, 26% and 34% of the way up their gaps, and differ by 10% of the gap. These results aren't independent: the hybrids start from r²SCAN's structures and spins, or from each other's, and try no other charge, and r²SCAN takes HSE06's band edges.", "formation_energy_from_the_elements_in_mid_gap": {"about": "The guest comes from its element at 0 K, and any atom that it replaces returns to its own, so no compound limits their chemical potentials. The Fermi level is in the middle of HSE06's gap, and each method has its own lowest charge there. The elements have r²SCAN's structures and magnetic orders in each method, but for weak moments and moves worth under 0.05 eV, and any change that r²SCAN found in a larger supercell is added in each. Unless it's noted otherwise, the r²SCAN and rev-vdW-DF2 values are VASP's, shifted by our DFT code's difference from it on single points in r²SCAN. The HSE06 value comes from the same code and supercells as its levels, with no dispersion forces. The rev-vdW-DF2 value comes from single points in VASP on r²SCAN's structures and spins, at each charge within 0.5 eV of the lowest in r²SCAN. HSE06's and rev-vdW-DF2's formation energies haven't been checked against measurements. HSE06's value rests on elemental La, and a hybrid is poorly suited to a metal with partly filled d bands.", "r²SCAN": {"program": "VASP, shifted towards our DFT code", "charge": 0, "energy_eV": 5.98}, "HSE06": {"program": "our DFT code", "charge": 0, "energy_eV": 6.05, "by_charge_with_fermi_level_at_valence_band_top_eV": {"+2": 3.35, "0": 6.05, "−2": 13.92, "−4": 22.08}}, "rev-vdW-DF2": {"program": "VASP, shifted towards our DFT code", "charge": 0, "energy_eV": 5.58}, "agreement": {"on_the_sign": "they agree", "spread_eV": 0.47, "spread_as_percent_of_the_mean_size": 8}}, "explaining_quantities": {"about": "These are for the first supercell, and the charges that came out stable, except those whose energy is only an estimate. Each functional relaxes from the last one's structure, and stops once it's predicted to gain under 8 meV more (16 in r²SCAN, after its first step), so distances may be a few hundredths of an Å off its own minimum, or still the last one's. One k-point can split bonds that should be equal, by as much as 6% for a soft centre in a narrow gap, and so a splitting of that size doesn't show a real distortion. A guest's move off its site may be false too. Orbitals are Kohn–Sham ones at the supercell's one k-point, which misses the band edges, and count from that functional's own valence-band top with no correction for the cell's charge, so they aren't transition levels. The nearest atoms needn't all be bonded.", "host_band_edges_on_r²SCAN's_structure_with_the_mean_potentials_aligned": {"r²SCAN": {"valence_band_top_eV": 0.0, "conduction_band_bottom_eV": 4.24}, "HSE06": {"valence_band_top_eV": -0.69, "conduction_band_bottom_eV": 4.59}}, "host_static_permittivity_in_r²SCAN_principal_values": [26.0, 26.0, 26.7], "r²SCAN": {"moments_and_shares": "within VASP's atomic spheres", "nearest_atoms_of_the_replaced_atom_Å": {"O": [2.36, 2.36, 2.36, 2.45, 2.73, 2.73, 2.73]}, "by_charge": {"+2": {"nearest_atoms_Å": {"O": [2.13, 2.13, 2.13, 2.21, 2.21, 2.21, 3.64]}, "guest_off_its_site_Å": 0.24, "largest_move_of_a_host_atom_Å": 1.04, "the_cell's_moment_μB": 0, "highest_filled_orbital": {"eV": 0.02, "percent_on_the_guest": 0}, "lowest_empty_orbital": {"eV": 1.99, "percent_on_the_guest": 28}}, "0": {"nearest_atoms_Å": {"O": [2.22, 2.25, 2.26, 2.26, 2.98, 2.99, 3.0]}, "guest_off_its_site_Å": 0.11, "largest_move_of_a_host_atom_Å": 0.21, "the_cell's_moment_μB": 0, "highest_filled_orbital": {"eV": 0.2, "percent_on_the_guest": 13}, "lowest_empty_orbital": {"eV": 4.31, "percent_on_the_guest": 16}}, "-2": {"nearest_atoms_Å": {"O": [2.35, 2.37, 2.42, 2.85, 3.08, 3.3], "La": [3.54]}, "guest_off_its_site_Å": 0.25, "largest_move_of_a_host_atom_Å": 1.18, "the_cell's_moment_μB": 0, "highest_filled_orbital": {"eV": 2.15, "percent_on_the_guest": 56}, "lowest_empty_orbital": {"eV": 3.88, "percent_on_the_guest": 25}}, "-4": {"nearest_atoms_Å": {"O": [2.23, 2.9, 3.07, 3.2, 3.2, 3.22], "La": [3.27]}, "guest_off_its_site_Å": 0.77, "largest_move_of_a_host_atom_Å": 1.29, "the_cell's_moment_μB": 0, "highest_filled_orbital": {"eV": 2.49, "percent_on_the_guest": 51}, "lowest_empty_orbital": {"eV": 4.29, "percent_on_the_guest": 1}}}}, "HSE06": {"moments_and_shares": "Hirshfeld's and Voronoi's, in our DFT code", "nearest_atoms_of_the_replaced_atom_Å": {"O": [2.36, 2.36, 2.36, 2.44, 2.73, 2.73, 2.73]}, "by_charge": {"+2": {"nearest_atoms_Å": {"O": [2.11, 2.11, 2.11, 2.18, 2.18, 2.18, 3.65]}, "guest_off_its_site_Å": 0.24, "largest_move_of_a_host_atom_Å": 1.06, "the_cell's_moment_μB": 0, "highest_filled_orbital": {"eV": 0.01, "percent_on_the_guest": 0}, "lowest_empty_orbital": {"eV": 3.28, "percent_on_the_guest": 22}}, "0": {"nearest_atoms_Å": {"O": [2.2, 2.25, 2.25, 2.25, 3.01, 3.02, 3.02]}, "guest_off_its_site_Å": 0.13, "largest_move_of_a_host_atom_Å": 0.22, "the_cell's_moment_μB": 0, "highest_filled_orbital": {"eV": 0.36, "percent_on_the_guest": 14}, "lowest_empty_orbital": {"eV": 5.35, "percent_on_the_guest": 12}}, "-2": {"nearest_atoms_Å": {"O": [2.36, 2.38, 2.42, 2.87, 3.1, 3.32], "La": [3.55]}, "guest_off_its_site_Å": 0.26, "largest_move_of_a_host_atom_Å": 1.2, "the_cell's_moment_μB": 0, "highest_filled_orbital": {"eV": 2.44, "percent_on_the_guest": 48}, "lowest_empty_orbital": {"eV": 4.78, "percent_on_the_guest": 22}}, "-4": {"nearest_atoms_Å": {"O": [2.22, 2.97, 3.13, 3.22, 3.23, 3.23], "La": [3.21]}, "guest_off_its_site_Å": 0.82, "largest_move_of_a_host_atom_Å": 1.33, "the_cell's_moment_μB": 0, "highest_filled_orbital": {"eV": 2.75, "percent_on_the_guest": 45}, "lowest_empty_orbital": {"eV": 5.28, "percent_on_the_guest": 2}}}}, "DD-RSH-CAM": {"moments_and_shares": "Hirshfeld's and Voronoi's, in our DFT code", "nearest_atoms_of_the_replaced_atom_Å": {"O": [2.36, 2.36, 2.36, 2.44, 2.73, 2.73, 2.73]}, "by_charge": {"+2": {"nearest_atoms_Å": {"O": [2.1, 2.1, 2.1, 2.15, 2.15, 2.15], "La": [3.66]}, "guest_off_its_site_Å": 0.24, "largest_move_of_a_host_atom_Å": 1.08, "the_cell's_moment_μB": 0, "highest_filled_orbital": {"eV": 0.0, "percent_on_the_guest": 0}, "lowest_empty_orbital": {"eV": 4.67, "percent_on_the_guest": 22}}, "0": {"nearest_atoms_Å": {"O": [2.13, 2.23, 2.23, 2.23, 3.09, 3.09, 3.09]}, "guest_off_its_site_Å": 0.16, "largest_move_of_a_host_atom_Å": 0.28, "the_cell's_moment_μB": 0, "highest_filled_orbital": {"eV": 0.56, "percent_on_the_guest": 19}, "lowest_empty_orbital": {"eV": 6.42, "percent_on_the_guest": 5}}, "-2": {"nearest_atoms_Å": {"O": [2.36, 2.37, 2.41, 2.88, 3.11, 3.32], "La": [3.55]}, "guest_off_its_site_Å": 0.26, "largest_move_of_a_host_atom_Å": 1.21, "the_cell's_moment_μB": 0, "highest_filled_orbital": {"eV": 2.73, "percent_on_the_guest": 50}, "lowest_empty_orbital": {"eV": 5.79, "percent_on_the_guest": 22}}, "-4": {"nearest_atoms_Å": {"O": [2.2, 2.99, 3.16, 3.22, 3.23, 3.24], "La": [3.24]}, "guest_off_its_site_Å": 0.81, "largest_move_of_a_host_atom_Å": 1.33, "the_cell's_moment_μB": 0, "highest_filled_orbital": {"eV": 3.04, "percent_on_the_guest": 46}, "lowest_empty_orbital": {"eV": 6.3, "percent_on_the_guest": 2}}}}}, "structure": {"host": {"relaxed_in": "r²SCAN", "relaxed_by": "our DFT code", "cell": {"a": 3.935, "c": 6.127}, "sites": [["La", "2d", "1/3", "2/3", 0.2462], ["O", "1a", 0, 0, 0], ["O", "2d", "1/3", "2/3", 0.6461]], "starting_structure": "a calculated one from the Materials Project"}, "defect_in_r²SCAN": {"supercell_vectors_Å": [[7.871, 0.0, -6.127], [-3.935, 6.816, -6.127], [3.935, 6.816, 6.127]], "the_16_nearest_atoms_from_the_guest_by_charge_Å": {"+2": [["O", 0.03, 1.85, 1.05], ["O", 1.59, -0.95, 1.06], ["O", -1.62, -0.9, 1.05], ["O", 1.62, 0.91, -1.2], ["O", -0.02, -1.85, -1.2], ["O", -1.6, 0.94, -1.2], ["O", 0.0, 0.0, -3.64], ["La", 1.94, -1.13, -2.89], ["La", -1.95, -1.12, -2.89], ["La", 0.01, 2.25, -2.89], ["O", 0.0, 0.0, 3.72], ["La", 3.88, -0.06, 0.28], ["La", -1.9, 3.39, 0.28], ["La", 1.97, -3.35, 0.23], ["La", -1.99, -3.34, 0.28], ["La", 1.92, 3.38, 0.23]], "0": [["O", 0.0, 0.0, 2.22], ["O", 1.9, -1.1, 0.5], ["O", -1.91, -1.1, 0.5], ["O", 0.0, 2.2, 0.5], ["O", -0.01, -2.46, -1.69], ["O", 2.15, 1.21, -1.7], ["O", -2.13, 1.25, -1.7], ["La", 1.97, -1.13, 3.0], ["La", -1.98, -1.14, 3.0], ["O", 0.0, 0.0, -3.77], ["La", 0.0, 2.28, 3.01], ["La", 1.97, -1.12, -3.1], ["La", -1.96, -1.14, -3.1], ["La", -0.02, 2.27, -3.1], ["La", 3.93, 0.01, -0.12], ["La", -1.95, -3.41, -0.12]], "-2": [["O", -0.16, 2.29, -0.52], ["O", 1.83, -1.4, 0.55], ["O", -1.9, -1.3, 0.73], ["O", 2.18, 0.95, -1.57], ["O", -2.5, 0.84, -1.59], ["O", -0.19, -2.82, -1.69], ["La", -0.11, 1.99, -2.92], ["O", -0.09, -0.31, 3.54], ["La", 1.82, -1.36, -2.94], ["O", -0.1, -0.24, -3.71], ["La", 1.92, 3.25, -0.1], ["La", 1.96, -1.33, 3.01], ["La", -0.09, 2.02, 3.25], ["La", 3.84, -0.14, -0.09], ["La", -2.25, 3.16, -0.1], ["La", -2.07, -1.36, -3.0]], "-4": [["O", 0.0, 2.01, -0.97], ["O", -2.05, -2.01, 0.43], ["O", 2.3, -2.02, 0.29], ["O", -2.44, 0.37, -2.04], ["O", 0.04, -0.79, 3.1], ["O", 2.36, 0.62, -2.1], ["La", 0.01, 1.59, 2.86], ["La", -2.14, 2.71, -0.44], ["La", 2.07, 2.85, -0.42], ["La", 0.09, 1.57, -3.3], ["La", 2.15, -1.73, 2.61], ["O", 0.01, -3.21, -2.05], ["La", -3.79, -0.7, -0.28], ["La", -1.99, -1.91, 2.74], ["O", -1.83, 2.81, 1.96], ["O", 1.83, 2.83, 1.99]]}}}, "notes": {"on all the methods": ["Charges from +2 to −4 were calculated, in a supercell of 60 atoms whose images lie 10.0 Å apart. There, at one mean-value k-point, away from Γ, VASP relaxed 120 defect structures with PBEsol, and then, with r²SCAN, the best at each charge that the defect held. A relaxation stops, often at its first step in the second functional, once it is predicted to gain under 4 meV more in the first or 8 meV in the second (16 after its first step), and that gain is counted. One that runs out of steps may have up to 50 meV left. The size correction (after Kumagai and Oba) uses a static permittivity of 26 to 27 by axis. Of the structures in PBEsol, 68 began from random distortions, at charges of +2, +1, 0, −1, −2, −3 and −4. Where PBEsol left other forms near the best there, the lowest few were relaxed in r²SCAN too. Last, 13 in PBEsol began from the best structure of a nearby charge, which led to a lower state at a charge of −2 and −4. That stage, with its finds carried to nearby charges, lowered the first supercell's own state by 0.12 eV at −2 and 0.23 eV at −4.", "Only the nearest neighbours are listed, so longer bonds may be left out.", "Every value leaves out spin–orbit coupling, which in r²SCAN hardly changes the host's gap.", "The host was relaxed with its symmetry kept. On a coarser k-mesh that both codes took, VASP's gap with the supercell's PAW files differs from our DFT code's in HSE06 by +0.012 eV (+0.2%), and in DD-RSH-CAM by +0.013 eV (+0.2%).", "DD-RSH-CAM's share of exact exchange comes from the electronic permittivity in r²SCAN, and wasn't made self-consistent. Fitted to the screening in the random-phase approximation on r²SCAN's bands, its inverse range is 1.44 Å⁻¹.", "The search can still miss a lower structure. In 91 settled defects of a random sample, twelve further random starting structures at each charge that they held lowered the least energy at some Fermi level by over 0.1 eV in 11, in r²SCAN's first supercell. The median of those falls was 0.4 eV (17% of the gap), and the largest 1.9 eV. Counting unstable charges too, 27 of 424 states fell by over 0.1 eV. This record's values include no such further random structures.", "At a charge of −2 and −4, the search's last stage replaced its earlier state, for a gain of under 0.5 eV. That earlier state could still be the lower in a larger supercell or a hybrid.", "To scale any error here, 0.1 eV is 1.9% of this crystal's gap in HSE06. The tests and other runs of ours that the methods' notes cite mostly used earlier builds of the programs."], "on r²SCAN": ["Aligned by the mean electrostatic potential, HSE06's valence-band top lies 0.69 eV below r²SCAN's, and its conduction-band bottom 0.35 eV above r²SCAN's, whose gap is 4.24 eV with the supercell's settings. Unless it is said below, a deep level stays put while those edges move, so its depth changes by that edge's shift.", "With r²SCAN, VASP also relaxed the states that are stable or nearly so in a larger supercell, of 120 atoms whose images lie 13.6 Å apart, and corrected them likewise. That changed their energies by +0.06 eV at +2, −0.03 eV at +1, 0.00 eV at 0, +0.02 eV at −1, +0.10 eV at −2, +0.16 eV at −3 and +0.21 eV at −4. The results include those changes, while the structures and the relaxation that follows a capture are the first cell's. Any other charge takes the change of the nearest one that was repeated. Counting from the valence-band top, the first cell alone gave (+2/0) at 1.33 eV; (0/−2) at 3.95 eV; (−2/−4) at 4.12 eV.", "The level (+2/0) takes more than one electron at once (negative U), and there the charge +1 lies 0.29 eV higher. The level (0/−2) takes more than one electron at once (negative U), and there the charge −1 lies 0.32 eV higher. The level (−2/−4) takes more than one electron at once, but there the charge −3 lies 0.06 eV higher, so near that a negative U isn't shown.", "At a charge of +2, it has 6 O at 2.13 to 2.21 Å, where La had 7 O at 2.37 to 2.73 Å (of which 1 O is now 3.72 Å away), and one O atom has moved 1.0 Å away from the defect's site. At a charge of 0, it has 4 O at 2.22 to 2.26 Å, where La had 7 O at 2.37 to 2.73 Å (of which 3 O are now 2.99 Å away). At a charge of −2, it has 4 O at 2.35 to 2.85 Å, where La had 7 O at 2.37 to 2.73 Å (of which 3 O are now 3.08 to 3.56 Å away), and lies 0.3 Å off the site, and 2 O atoms have moved 1.1 to 1.2 Å off their sites. At a charge of −4, it has 1 O at 2.23 Å, where La had 7 O at 2.37 to 2.73 Å (of which 6 O are now 2.90 to 3.81 Å away), and lies 0.8 Å off the site, and 2 O atoms have moved 1.1 to 1.3 Å off their sites.", "At a charge of −2 the defect can capture a hole from the valence-band top, which frees 3.69 eV. The atoms then move, by 8.0 amu^½ Å in mass-weighted distance, and give 1.08 eV to phonons, so the emission peaks at 2.61 eV. Of that relaxation, 0.34 eV is the correction for the cell's size, mostly for the ions' polarisation beyond it. The motion and its forces are only those within the cell. Any error in HSE06's gap passes into these energies. So this capture's relaxation probably includes a step from one well to another, which one pair of parabolas doesn't describe, and no phonon energy, Huang–Rhys factor, barrier or width is given. This capture is at the level (−1/−2), 3.69 eV above the valence-band top and 1.59 eV below the conduction-band bottom. That isn't among the levels above, since the state at a charge of −1 misses being stable by 0.32 eV where it comes nearest. In that state, with one unpaired electron and 58% of the atoms' spin on one Bi, it has 3 O at 2.32 Å, where La had 7 O at 2.37 to 2.73 Å (of which 4 O are now 2.94 to 3.36 Å away), and one O atom has moved 0.9 Å away from the defect's site. The hole is taken from its band's edge, though by this method it first traps itself in this crystal, by 0.55 eV, which would lower the zero-phonon line by as much. In our tests of an earlier version of this method in GaN, emission peaks were 0.15 to 0.9 eV too low, or 4 to 26% of its gap.", "Spin–orbit coupling is left out, and could move a level in the 6p shell of Bi by half an eV or more, though hardly one in its 6s shell. Much of the conduction-band bottom lies on La, whose 4f levels r²SCAN misplaces, so the defect's levels are less sure than usual. The search stops at a charge of −4, though the defect may have room for more electrons. So a level may be missing, and the formation energy too high where the Fermi level is high.", "O₂ is taken as no richer than at 1000 K and 1 bar, and all else is at 0 K. With the Fermi level less than 1.15 eV above the valence-band top, or less than 1.13 eV below the conduction-band bottom, its energy is below zero, so it would form until it had pushed the Fermi level back.", "HSE06 often makes so wide a gap too narrow, by a few tenths of an eV or, in the widest, by over 2 eV, so levels may lie further from one edge or both than is given, and one just inside the true gap may be missed. The edges' error also passes into the formation energies of charged states, and of those with a shallow or localised carrier.", "The chemical potentials rest on energies at 0 K in r²SCAN, by our DFT code, of the elements, the host and any competing phases, each relaxed within its symmetry and searched for lower magnetic states in small cells. Those phases were picked from lists of known and predicted crystals by earlier calculations and learned potentials' estimates, so one may have been missed. Unmeasured cells that seem to be only the host with a little of the guest weren't counted.", "The formation energy depends only on the difference between the two chemical potentials, and other pairs may give the same.", "The potentials depend on a compound of which our lists have no measured structure. If it isn't really so stable, the defect would usually cost less."], "on HSE06": ["Our DFT code then relaxed the perfect cell and seven of the defect's structures in HSE06, on the same lattice. The perfect cell's atoms moved by up to 0.01 Å, which gained 0.01 eV, and the defect's structures were given the same moves beforehand. The valence-band top and the gap of 5.23 eV are HSE06's by our DFT code for the crystal's own cell, whose atoms were relaxed likewise, but on a k-mesh and with its symmetry kept. That narrowed the gap by 0.05 eV.", "At each structure's end our DFT code searched for a lower electronic state, with the net spin free. The atoms were held in that search, so it can miss a state that is lower only once they have moved. For the states that count it found none more than 0.03 eV lower.", "With r²SCAN, VASP also relaxed the states that are stable or nearly so in a larger supercell, of 120 atoms whose images lie 13.6 Å apart, and corrected them likewise. That changed their energies by +0.06 eV at +2, −0.03 eV at +1, 0.00 eV at 0, +0.02 eV at −1, +0.10 eV at −2, +0.16 eV at −3 and +0.21 eV at −4. HSE06 wasn't run in that cell, and its energies at those charges are given the same changes. Any other charge takes the change of the nearest one that was repeated.", "As the Fermi level rises through the gap, the defect's charge goes from +2 to 0, then −2, then −4. (+2/0) lies 1.35 eV above the valence-band top and 3.88 eV below the conduction-band bottom. It takes more than one electron at once (negative U), and there the charge +1 lies 0.51 eV higher. (0/−2) lies 3.93 eV above the valence-band top and 1.30 eV below the conduction-band bottom. It takes more than one electron at once (negative U), and there the charge −1 lies 0.40 eV higher. (−2/−4) lies 4.08 eV above the valence-band top and 1.15 eV below the conduction-band bottom. It takes more than one electron at once (negative U), and there the charge −3 lies 0.10 eV higher.", "Counting from the valence-band top, the study from r²SCAN's energies, in HSE06's gap of 5.28 eV on r²SCAN's structure, has (+2/0) at 1.29 eV; (0/−2) at 4.01 eV; (−2/−4) at 4.17 eV.", "At a charge of +2, it has 6 O at 2.11 to 2.18 Å, where La had 7 O at 2.36 to 2.73 Å (of which 1 O is now 3.73 Å away), and one O atom has moved 1.1 Å away from the defect's site. At a charge of 0, it has 4 O at 2.20 to 2.25 Å, where La had 7 O at 2.36 to 2.73 Å (of which 3 O are now 3.02 Å away). At a charge of −2, it has 4 O at 2.36 to 2.87 Å, where La had 7 O at 2.36 to 2.73 Å (of which 3 O are now 3.10 to 3.56 Å away), and lies 0.3 Å off the site, and 2 O atoms have moved 1.1 to 1.2 Å off their sites. At a charge of −4, it has 1 O at 2.22 Å, where La had 7 O at 2.36 to 2.73 Å (of which 6 O are now 2.97 to 3.88 Å away), and lies 0.8 Å off the site, and 2 O atoms have moved 1.1 to 1.3 Å off their sites.", "The defect's own relaxation in HSE06 gained 0.04 eV at +2, 0.05 eV at +1, 0.03 eV at 0, 0.02 eV at −1, 0.02 eV at −2, 0.03 eV at −3 and 0.04 eV at −4.", "The following capture's numbers are only for information, and aren't settled, since one of its two states isn't counted as stable. At a charge of −2 the defect can capture a hole from the valence-band top, which frees 3.53 eV. The atoms then move, by 8.3 amu^½ Å in mass-weighted distance, and give 1.10 eV to phonons, so the emission peaks at 2.44 eV. Of that relaxation, 0.34 eV is the correction for the cell's size, mostly for the ions' polarisation beyond it. The motion and its forces are only those within the cell. Any error in HSE06's gap passes into these energies. So this capture's relaxation probably includes a step from one well to another, which one pair of parabolas doesn't describe, and no phonon energy, Huang–Rhys factor, barrier or width is given. This capture is at the level (−1/−2), 3.53 eV above the valence-band top and 1.70 eV below the conduction-band bottom. That isn't among the levels above, since the state at a charge of −1 misses being stable by 0.40 eV where it comes nearest. In that state, with one unpaired electron and 50% of the atoms' spin on one Bi, it has 3 O at 2.32 Å, where La had 7 O at 2.36 to 2.73 Å (of which 4 O are now 2.95 to 3.37 Å away), and one O atom has moved 0.9 Å away from the defect's site.", "Spin–orbit coupling is left out, and could move a level in the 6p shell of Bi by half an eV or more, though hardly one in its 6s shell. Much of the conduction-band bottom lies on La, whose 4f levels r²SCAN misplaces, so the defect's levels are less sure than usual. The search stops at a charge of −4, though the defect may have room for more electrons. So a level may be missing where the Fermi level is high.", "HSE06 often makes so wide a gap too narrow, by a few tenths of an eV or, in the widest, by over 2 eV, so levels may lie further from one edge or both than is given, and one just inside the true gap may be missed."], "on DD-RSH-CAM": ["Our DFT code then relaxed the perfect cell and seven of the defect's structures in DD-RSH-CAM, on the same lattice. The perfect cell's atoms moved by up to 0.01 Å, which gained 0.03 eV, and the defect's structures were given the same moves beforehand. The valence-band top and the gap of 6.23 eV are DD-RSH-CAM's by our DFT code for the crystal's own cell, whose atoms were relaxed likewise, but on a k-mesh and with its symmetry kept. That narrowed the gap by 0.07 eV. DD-RSH-CAM's share of exact exchange falls from 100% at short range to 22% at long range, which is the inverse of the crystal's electronic permittivity, and is half way between at 0.3 Å.", "At each structure's end our DFT code searched for a lower electronic state, with the net spin free. The atoms were held in that search, so it can miss a state that is lower only once they have moved. For the states that count it found none more than 0.03 eV lower.", "With r²SCAN, VASP also relaxed the states that are stable or nearly so in a larger supercell, of 120 atoms whose images lie 13.6 Å apart, and corrected them likewise. That changed their energies by +0.06 eV at +2, −0.03 eV at +1, 0.00 eV at 0, +0.02 eV at −1, +0.10 eV at −2, +0.16 eV at −3 and +0.21 eV at −4. DD-RSH-CAM wasn't run in that cell, and its energies at those charges are given the same changes. Any other charge takes the change of the nearest one that was repeated.", "As the Fermi level rises through the gap, the defect's charge goes from +2 to 0, then −2, then −4. (+2/0) lies 2.14 eV above the valence-band top and 4.10 eV below the conduction-band bottom. It takes more than one electron at once (negative U), and there the charge +1 lies 0.56 eV higher. (0/−2) lies 4.58 eV above the valence-band top and 1.65 eV below the conduction-band bottom. It takes more than one electron at once (negative U), and there the charge −1 lies 0.47 eV higher. (−2/−4) lies 4.70 eV above the valence-band top and 1.54 eV below the conduction-band bottom. It takes more than one electron at once (negative U), and there the charge −3 lies 0.11 eV higher.", "Counting from the valence-band top, the study from r²SCAN's energies, in HSE06's gap of 5.3 eV, has (+2/0) at 1.29 eV; (0/−2) at 4.01 eV; (−2/−4) at 4.17 eV. That puts (+2/0) 3.99 eV, (0/−2) 1.28 eV and (−2/−4) 1.11 eV below HSE06's conduction-band bottom.", "At a charge of +2, it has 6 O at 2.10 to 2.15 Å, where La had 7 O at 2.36 to 2.73 Å (of which 1 O is now 3.75 Å away), and one O atom has moved 1.1 Å away from the defect's site. At a charge of 0, it has 4 O at 2.13 to 2.23 Å, where La had 7 O at 2.36 to 2.73 Å (of which 3 O are now 3.09 Å away). At a charge of −2, it has 4 O at 2.36 to 2.88 Å, where La had 7 O at 2.36 to 2.73 Å (of which 3 O are now 3.11 to 3.58 Å away), and lies 0.3 Å off the site, and 2 O atoms have moved 1.2 Å off their sites. At a charge of −4, it has 1 O at 2.20 Å, where La had 7 O at 2.36 to 2.73 Å (of which 6 O are now 2.99 to 3.88 Å away), and lies 0.8 Å off the site, and 2 O atoms have moved 1.1 to 1.3 Å off their sites.", "The defect's own relaxation in DD-RSH-CAM gained 0.13 eV at +2, 0.18 eV at +1, 0.06 eV at 0, 0.03 eV at −1, 0.05 eV at −2, 0.07 eV at −3 and 0.08 eV at −4.", "The following capture's numbers are only for information, and aren't settled, since one of its two states isn't counted as stable. At a charge of −2 the defect can capture a hole from the valence-band top, which frees 4.11 eV. The atoms then move, by 8.3 amu^½ Å in mass-weighted distance, and give 1.09 eV to phonons, so the emission peaks at 3.03 eV. Of that relaxation, 0.35 eV is the correction for the cell's size, mostly for the ions' polarisation beyond it. The motion and its forces are only those within the cell. Any error in DD-RSH-CAM's gap passes into these energies. So this capture's relaxation probably includes a step from one well to another, which one pair of parabolas doesn't describe, and no phonon energy, Huang–Rhys factor, barrier or width is given. This capture is at the level (−1/−2), 4.11 eV above the valence-band top and 2.12 eV below the conduction-band bottom. That isn't among the levels above, since the state at a charge of −1 misses being stable by 0.47 eV where it comes nearest. In that state, with one unpaired electron and 50% of the atoms' spin on one Bi, it has 3 O at 2.31 Å, where La had 7 O at 2.36 to 2.73 Å (of which 4 O are now 2.95 to 3.37 Å away), and one O atom has moved 0.9 Å away from the defect's site.", "Spin–orbit coupling is left out, and could move a level in the 6p shell of Bi by half an eV or more, though hardly one in its 6s shell. Much of the conduction-band bottom lies on La, whose 4f levels r²SCAN misplaces, so the defect's levels are less sure than usual. The search stops at a charge of −4, though the defect may have room for more electrons. So a level may be missing where the Fermi level is high.", "In our tests on oxides of Zn, Cd or main-group metals, DD-RSH-CAM's gap was usually wider than the measured one, in nine of them by 0.7 eV on average. So this gap may be too wide, and levels may lie nearer one edge or both than is given."]}, "run_times": ["HSE06 single point, with a search for lower states, in our DFT code, 2 runs (60 atoms): 315 to 412 s each on 8 vCPUs (AMD EPYC, Intel Xeon).", "HSE06 relaxation, with a search for lower states, in our DFT code, 8 runs (60 atoms): 194 to 1,563 s each on 8 vCPUs (AMD EPYC, Intel Xeon).", "HSE06 band edges of the host in our DFT code (5 atoms): 12 s on 16 vCPUs (AMD EPYC).", "HSE06 relaxation of the host's own cell in our DFT code (5 atoms): 23 s on 8 vCPUs (AMD EPYC).", "HSE06 band edges of the host in our DFT code (5 atoms): 26 s on 8 vCPUs (AMD EPYC).", "DD-RSH-CAM single point, with a search for lower states, in our DFT code, 2 runs (60 atoms): 382 to 1,023 s each on 8 vCPUs (AMD EPYC, Intel Xeon).", "DD-RSH-CAM relaxation, with a search for lower states, in our DFT code, 8 runs (60 atoms): 399 to 2,506 s each on 8 vCPUs (AMD EPYC, Intel Xeon).", "DD-RSH-CAM band edges of the host in our DFT code (5 atoms): 14 s on 16 vCPUs (AMD EPYC).", "DD-RSH-CAM relaxation of the host's own cell in our DFT code (5 atoms): 40 s on 8 vCPUs (Intel Xeon).", "DD-RSH-CAM band edges of the host in our DFT code (5 atoms): 98 s on 8 vCPUs (Intel Xeon).", "HSE06 single point of a reference in our DFT code, 2 runs (2 to 4 atoms): 30 to 67 s each on 8 vCPUs (AMD EPYC).", "r²SCAN single point, with a search for lower states, in our DFT code, 5 runs (60 atoms): 45 to 197 s each on 8 vCPUs (AMD EPYC, Intel Xeon).", "r²SCAN single point of a reference in our DFT code, 2 runs (2 to 4 atoms): 5 s each on 8 vCPUs (AMD EPYC).", "G₀W₀ of the host in our DFT code (5 atoms): 14 s on 16 vCPUs (AMD EPYC).", "G₀W₀ of a doped supercell in our DFT code, 4 runs (60 atoms): 67 to 274 s each on 16 vCPUs (AMD EPYC, Intel Xeon)."]}